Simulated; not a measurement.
{"formula": "SbI3", "space_group": "R-3", "property": "the band gap in LAK, TASK, mTASK or HLE17, semilocal stand-ins for a hybrid", "method": {"name": "a meta-GGA made for gaps, starting from the crystal as relaxed in r²SCAN+rVV10", "program": "VASP 6.6.1", "settings": {"functional": "HLE17"}, "run_in": "HLE17", "in_general": "Each meta-GGA is self-consistent on the ground state's structure and magnetic order, without spin–orbit coupling. In our tests against measured gaps, mean errors for s–p semiconductors and wide-gap insulators were: TASK +0.1 and −0.5 eV, mTASK +0.4 and +0.5, LAK −0.2 and −2.4, HLE17 −0.3 and −1.7, and r²SCAN −0.6 and −2.5. All were low for oxides with empty d shells, and TASK averaged −0.7 in oxides and fluorides. VASP gives the levels, and our own scripts find the band edges. Any check in GPAW calls Libxc through a wrapper of our own for LAK and HLE17, and makes some of its PAW files afresh.", "caveats": ["HLE17's authors scaled its exchange and correlation empirically, partly to match semiconductors' measured band gaps, and this crystal may have been among those used."]}, "structure": {"cell": {"a": 7.423, "c": 20.701}, "sites": [["Sb", "6c", 0, 0, 0.1683], ["I", "18f", 0.0057, 0.3366, 0.919]], "relaxed_in": "r²SCAN+rVV10", "starting_structure": "a measured one from the Crystallography Open Database"}, "values": {"band_gap_in_HLE17_in_eV": 2.38, "excess_of_the_least_direct_gap_over_the_band_gap_in_HLE17_in_eV": 0.01}, "notes_on_the_results": {"notes": ["Band gap in HLE17, by VASP, on the structure that r²SCAN+rVV10 gave: 2.38 eV, indirect, from a point near k = (0, 0, 1.25) to a point near k = (0.13, 0.2, 0.41). The least direct gap is 2.39 eV, at a point near k = (0, 0, 1.25). Here k is in the reciprocal axes of the conventional cell.", "Band gap in r²SCAN+rVV10 itself, by our DFT code in the ground state: 2.25 eV, indirect, from a point near k = (0, 0.05, 1.12) to a point near k = (0.16, 0.15, 0.24)."]}, "run_times": {"this_calculation": ["VASP, HLE17 ground state and band-edge search (8 atoms, 3×3×3 k-mesh): 3.0 min on 16 vCPUs (Intel Xeon)."]}}